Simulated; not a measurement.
{"film": "amorphous In–Zn oxide (In:Zn = 5:1)", "defect": "one N in place of an O", "series": "N atoms in place of O in amorphous In–Zn oxide (In:Zn = 5:1), from site to site", "method": "Plane-wave PAW DFT in our DFT code, at the one k-point (¼, ¼, ¼) and at the film's own fixed lattice. r²SCAN found the structures, with the middle of a smooth cutoff at 330 eV in the searches and then at 540 eV. HSE06, DD-PBE0 and HISS are single points at those structures, at 510 eV. DD-PBE0 has 1/ε∞ = 0.244 of exact exchange, by the film's calculated ε∞, and HISS is a double range-separated hybrid. An even number of electrons was relaxed without spin, and then tested for a lower magnetic state in r²SCAN, but not in the hybrids. \"HSE06, relaxed\" is no single point, but has each structure converged again in HSE06. At each charge DFT relaxed starting structures about the site. Where a first round of those gave a form of the wanted sort, with an even number of electrons, a learned potential proposed more. The lowest form of that sort was taken, which needn't be the lowest in the cell. Where hops were searched, it then settled, step by step, into any lower minimum that it reaches with its charge kept, either over less than 0.2 eV or, if that minimum is no hop away, by a way no higher than its lowest hop. The film wasn't annealed about it. At −1 it's the ion N³⁻ at the chosen O's site, or within 2.5 Å of it. At 0 that N has one hole, and at +1 it's bonded to a neighbouring O, wherever the two then lie. A lone N with two holes, or one that is bonded to several O, wasn't searched. A single hole counts as trapped if two atoms have at least 0.45 of its spin in r²SCAN, by Hirshfeld's moments. r²SCAN tends to spread a hole, and to distort the film too little about it. It may find none where a hybrid would, and the hybrids' single points may bind one too weakly. That, or a missed form, would make the correlation energy U too low. A formation energy has the Fermi level at the same method's conduction edge, counts N from ½N₂ and O from ½O₂ at rest, and has Kumagai and Oba's correction for a charge's images. A level (q/q′) is the Fermi level at which those charges' lowest forms tie. Unless they say otherwise, levels are counted from the same method's conduction edge in the perfect cell, with its atoms at rest, so a positive one is in the band. The valence edge is that cell's highest filled level, and a level under it means that the holes would rather be in the band. Two charges' forms may lie at different places, and what is calculated from both then includes the energy of that move. The edges are from a 2×2×2 mesh through Γ. Electrons that spread over more than a quarter of the atoms are the band's, and give no value. Atoms' charges and spins, lengths and harmonic wavenumbers are r²SCAN's, the last with all but the defect's own atoms held. A free energy adds the ideal gases, those atoms' modes and an O₂'s spin states, less the chosen O's three modes for each O of the film that those atoms include or replace, and no other change in the film's vibrations or edges. To see whether the glass itself had relaxed, each of r²SCAN's forms was undone and relaxed, which can miss a gain. A form one hop away wasn't, and may include one. It's the end of a hop that was recorded, and others may end lower. In, Ga and Zn count as bonded to O, F or N within 2.65, 2.35 and 2.5 Å, and to Cl within 0.35 more. Two anions are bonded within 2.1 Å, or 2.3 with Cl. A metal's count of O leaves out an added O₂. Its bond to O is broken or made if it passes that length by 0.15 Å on both sides. Coordinates are in Å from the middle of the defect's anions, or from the O that has most of a lone hole, as are a form's distances to the chosen site and to other forms. The film's change leaves out any atom that is added or taken out, with its bonds.", "film's_making": "The film is modelled by 7 cubic, periodic and stoichiometric cells of 174 atoms, with no surface and no hydrogen of their own. A learned potential cooled each from a melt, at 30 K/ps from 1,900 to 700 K, at no pressure. Most compositions were cooled more slowly, but those like this one then tend to crystallise. 1 more of this film's cells was dropped for beginning to crystallise. r²SCAN relaxed the cells to zero pressure, though a cube keeps a shear stress of about 1 GPa, and aged them: it put a vacancy (neutral, and +2) or a proton at each O, or a hydride beside each metal atom, relaxed, undid that and relaxed again, and kept any form that was over 0.04 eV lower with no O–O or metal–metal bond. A wider search can still find lower ones. A sputtered or ALD film isn't made so, and its structure may differ.", "known_errors": "At 30 sites of ten such defects in three compositions, r²SCAN's search was repeated with up to twice the starts and other random shakes. Of their 55 forms, 51 kept their energy within 0.05 eV. The other four differed by 0.3 to 0.5 eV (20 to 35% of r²SCAN's mean gap), two each way, so a search can miss a lower form. In cells four times as large, relaxed again in r²SCAN at the lower cutoff and with no new search, 55 formation energies moved by 0.13 eV, and 39 levels by 0.12 (root mean squares; both about 9% of that gap). Those of charged added O, of two holes and of two trapped electrons moved by up to 0.5. At the same structures, 16 r²SCAN levels differed in VASP by 0.04 eV, and 47 formation energies by 0.08 (root mean squares; 3 and 6% of that gap). From each method's conduction edge, 27 two-electron levels of added O, and of N, F or Cl in an O's place, lay on average 0.60 eV higher in r²SCAN than in the RPA with G₀W₀'s edge, and 0.42 higher in HSE06 (20 and 14% of G₀W₀'s gap). DD-PBE0's and HISS's differed from the RPA's by 2 and 4% of it (root mean squares).", "lab_check": "No energy or level of this defect in an amorphous film was compared with a measurement, so those and their trends with composition are unchecked. In crystals, the enthalpies of making Zn₃N₂, GaN and InN from their metals' oxides and N₂, with O₂ given off, were compared with measured ones, at 298 K and with r²SCAN's harmonic modes. HSE06's were 8% too low (0.39 eV for each N; a root mean square), which misses our bar of 0.2 eV, DD-PBE0's 8%, r²SCAN's 6% and HISS's 3%. HSE06's changes between metals were off by 22% of the measured changes, within our bar of 50%. In crystalline ZnO, the (0/−1) level's depth under the conduction edge was compared with a measured optical threshold. HSE06's was 45% too shallow (0.95 eV), which misses our bar of 0.3 eV, r²SCAN's 72%, DD-PBE0's 30% and HISS's 27%, though a threshold can overstate a level's depth. There HSE06 puts most of the neutral form's hole on N, as is observed. The level's change between oxides is unchecked. HSE06's gap of amorphous InGaZnO₄ is 21% under measured ones, and DD-PBE0's and HISS's are 8 to 9% over.", "cell": {"atoms": "In60 Zn12 O102", "side_Å": 13.24, "film's_density_g/cm³": 6.63}, "site": "cell 6, site 100 (In2Zn), an O that was chosen at random, apart from its cell's others", "that_O_in_the_perfect_film": {"its_metals_(and_how_many_O_each_has)": "Zn at 1.90 Å (4 O), In at 2.09 Å (6 O), In at 2.22 Å (6 O)", "Bader_charge_e": -1.28, "electron's_potential_energy_over_the_mean_at_O_eV": 0.73, "atoms_within_3.5_Å_of_it_xyz": "O 0.00 0.00 0.00; Zn 0.01 -0.95 -1.65; In 1.67 1.24 -0.14; In -2.21 0.14 0.05; Zn -0.69 1.32 2.08; O -1.84 -0.05 -2.11; O 1.11 1.94 1.83; O 0.30 2.93 -0.66; O -2.06 -0.14 2.23; O 2.77 -0.35 1.39; O -2.17 2.09 0.85; O 0.02 -2.57 1.84; O -2.59 -1.93 -0.10; O 2.55 -1.77 -0.92; O -0.10 -2.91 -1.60; In 2.04 -2.32 1.32; O 1.04 -0.32 -3.25"}, "cell's_gap_eV": {"r²SCAN": 1.03, "HSE06": 2.03, "DD-PBE0": 2.66, "HISS": 2.93, "HSE06, relaxed": 2.12}, "calculated_static_permittivity_in_the_correction": 15.4, "charges": [{"charge": "+1", "starting_structures": "33", "it_is": "N bonded to an O", "bonds": ["O–N at 1.522 Å"], "its_anions": [{"atom": "O", "its_metals_(and_how_many_O_each_has)": "In at 2.15 Å (5 O), In at 2.32 Å (6 O)", "Bader_charge_e": -0.88}, {"atom": "N", "its_metals_(and_how_many_O_each_has)": "Zn at 1.97 Å (3 O), In at 2.27 Å (4 O), In at 2.31 Å (5 O)", "Bader_charge_e": -0.87}], "from_the_chosen_site_Å": 1.26, "film's_change": {"furthest_move": "O by 1.20 Å", "move_over_0.5_Å": "1 O", "bonds_broken": "3 In–O", "bonds_made": "1 In–O"}, "atoms_within_3.5_Å_xyz": "O 0.08 -0.66 0.37; N -0.08 0.66 -0.37; Zn -0.02 0.18 -2.28; In 2.14 -1.23 0.59; In -2.33 1.16 -0.49; In -1.31 -2.31 -0.50; In 1.67 2.08 -0.68; Zn -0.72 2.27 1.51; O -2.17 0.78 1.71; O -0.10 -1.81 -2.31; O 2.84 0.74 0.77; O -2.79 -0.84 -0.99; O 2.67 -0.71 -1.57; O 1.08 2.94 1.23; O -1.81 1.15 -2.65; In -1.25 -0.35 3.24", "its_own_atoms'_wavenumbers_cm⁻¹": [732, 553, 479, 419, 304, 285], "highest_filled_Kohn–Sham_level,_where_it's_over_the_valence_edge_and_lies_at_the_defect,_from_the_conduction_edge_eV": {"r²SCAN": -0.29, "HSE06": -1.19, "DD-PBE0": -1.82, "HISS": -2.03, "HSE06, relaxed": -1.16}, "formation_energy_eV": {"r²SCAN": 4.16, "HSE06": 4.34, "DD-PBE0": 4.62, "HISS": 5.11, "HSE06, relaxed": 4.35}, "of_which_the_images'_correction_in_r²SCAN_eV": 0.09, "to_add_for_a_free_energy_eV": {"against": "1 bar of N₂ and 0.2 bar of O₂"}}, {"charge": "0", "starting_structures": "9, of which 1 shared their charge with a band, or had no bond to hold it", "its_anions": [{"atom": "N", "its_metals_(and_how_many_O_each_has)": "Zn at 1.93 Å (3 O), In at 2.16 Å (5 O), In at 2.30 Å (5 O), Zn at 2.32 Å (4 O)", "Bader_charge_e": -1.12, "spin": 0.81}], "atoms_with_at_least_0.1_of_the_hole's_spin": [{"atom": "N", "its_metals_(and_how_many_O_each_has)": "Zn at 1.93 Å (3 O), In at 2.16 Å (5 O), In at 2.30 Å (5 O), Zn at 2.32 Å (4 O)", "Bader_charge_e": -1.12, "spin": 0.81, "is_the_defect's_own_atom": true}], "from_the_chosen_site_Å": 0.13, "film's_change": {"furthest_move": "Zn by 0.15 Å"}, "atoms_within_3.5_Å_xyz": "N 0.00 0.00 0.00; Zn 0.05 -1.03 -1.63; In 1.82 1.16 -0.13; In -2.30 -0.02 0.03; Zn -0.63 1.18 1.90; O -1.83 -0.17 -2.13; O 1.20 1.86 1.84; O 0.33 2.81 -0.67; O -2.08 -0.27 2.21; O -2.20 1.96 0.79; O 0.06 -2.62 1.73; O 2.82 -0.48 1.37; O -2.63 -2.09 -0.14; O 2.63 -1.90 -0.94; O -0.05 -3.01 -1.63; O 1.08 -0.46 -3.26; In 2.12 -2.46 1.30", "formation_energy_eV": {"r²SCAN": 4.43, "HSE06": 4.5, "DD-PBE0": 4.5, "HISS": 4.61, "HSE06, relaxed": 4.49}}, {"charge": "−1", "starting_structures": "25", "it_is": "a nitride ion", "its_anions": [{"atom": "N", "its_metals_(and_how_many_O_each_has)": "Zn at 1.96 Å (3 O), In at 2.15 Å (3 O), In at 2.16 Å (5 O), In at 2.28 Å (5 O), Zn at 2.48 Å (5 O)", "Bader_charge_e": -1.54}], "from_the_chosen_site_Å": 0.18, "film's_change": {"furthest_move": "In by 1.06 Å", "move_over_0.5_Å": "1 In and 2 O", "bonds_broken": "3 In–O", "bonds_made": "3 In–O"}, "atoms_within_3.5_Å_xyz": "N 0.00 0.00 0.00; Zn -0.11 -0.77 -1.80; In 1.25 -1.50 0.88; In 1.57 1.46 -0.26; In -2.28 0.17 -0.01; Zn -0.71 1.32 1.98; O -1.96 0.05 -2.21; O 1.05 2.12 1.78; O 2.75 -0.13 1.33; O -2.15 -0.14 2.18; O 2.47 -1.67 -0.96; O 0.19 3.08 -0.77; O -2.22 2.15 0.75; O -0.17 -2.80 -1.62; O -0.12 -2.64 1.93; O -2.73 -1.87 -0.21", "its_own_atoms'_wavenumbers_cm⁻¹": [578, 512, 463], "highest_filled_Kohn–Sham_level,_where_it's_over_the_valence_edge_and_lies_at_the_defect,_from_the_conduction_edge_eV": {"r²SCAN": -0.41, "HSE06": -1.29, "DD-PBE0": -1.91, "HISS": -2.05, "HSE06, relaxed": -1.41}, "formation_energy_eV": {"r²SCAN": 5.07, "HSE06": 4.87, "DD-PBE0": 4.61, "HISS": 4.76, "HSE06, relaxed": 4.81}, "of_which_the_images'_correction_in_r²SCAN_eV": 0.09, "to_add_for_a_free_energy_eV": {"against": "1 bar of N₂ and 0.2 bar of O₂", "100 °C": -0.05}}], "between_the_charges'_forms_in_r²SCAN_Å": {"+1 and 0": 1.4, "+1 and −1": 1.1, "0 and −1": 0.3}, "levels_from_the_conduction_edge_eV": {"(+1/−1)": {"r²SCAN": 0.45, "HSE06": 0.27, "DD-PBE0": -0.01, "HISS": -0.17, "HSE06, relaxed": 0.23}, "(+1/0)": {"r²SCAN": 0.26, "HSE06": 0.16, "DD-PBE0": -0.12, "HISS": -0.49, "HSE06, relaxed": 0.15}, "(0/−1)": {"r²SCAN": 0.65, "HSE06": 0.38, "DD-PBE0": 0.11, "HISS": 0.15, "HSE06, relaxed": 0.31}}, "those_levels_over_the_valence_edge_eV": {"(+1/−1)": {"r²SCAN": 1.48, "HSE06": 2.3, "DD-PBE0": 2.65, "HISS": 2.76, "HSE06, relaxed": 2.35}, "(+1/0)": {"r²SCAN": 1.29, "HSE06": 2.19, "DD-PBE0": 2.54, "HISS": 2.43, "HSE06, relaxed": 2.27}, "(0/−1)": {"r²SCAN": 1.67, "HSE06": 2.4, "DD-PBE0": 2.76, "HISS": 3.08, "HSE06, relaxed": 2.43}}, "correlation_energy_U,_the_second_electron's_level_less_the_first's_eV": {"r²SCAN": 0.38, "HSE06": 0.21, "DD-PBE0": 0.22, "HISS": 0.64, "HSE06, relaxed": 0.16}, "stablest_of_these_charges_at_the_conduction_edge,_before_any_hop": {"r²SCAN": "+1", "HSE06": "+1", "DD-PBE0": "0", "HISS": "0", "HSE06, relaxed": "+1"}, "those_methods_agree_on_it": false, "formation_energy_of_this_site's_bare_vacancy,_before_any_settling_elsewhere,_by_charge_eV": {"+2": {"r²SCAN": 1.44, "HSE06": 1.44, "DD-PBE0": 2.01, "HISS": 2.37, "HSE06, relaxed": 1.5}, "0": {"r²SCAN": 4.49, "HSE06": 4.44, "DD-PBE0": 4.45, "HISS": 5.16, "HSE06, relaxed": 4.41}}, "energy_of_filling_it_from_½N₂,_with_electrons_at_the_conduction_edge_eV": {"from charge 0 to −1": {"r²SCAN": 0.59, "HSE06": 0.43, "DD-PBE0": 0.16, "HISS": -0.4, "HSE06, relaxed": 0.39}, "from charge +2 to −1": {"r²SCAN": 3.63, "HSE06": 3.44, "DD-PBE0": 2.6, "HISS": 2.39, "HSE06, relaxed": 3.31}}, "notes": ["At charge +1, in r²SCAN, the highest filled level lies over the conduction edge or within 0.3 eV of it, so in a larger cell the band may take its electrons."], "note_on_the_runs": "A run of rough relaxations has up to four, with the time of all and the steps of the longest.", "run_times": ["rough r²SCAN relaxations of a search, in our DFT code, 28 runs (174 atoms): 123 to 2,138 s each on 4 vCPUs (AMD EPYC, Intel Xeon).", "relaxations with a learned potential, and not DFT, 2 runs (174 atoms): 8 to 9 s each on one shared H100.", "r²SCAN relaxation and single point, in our DFT code, 4 runs (174 atoms): 192 to 632 s each on 8 vCPUs (AMD EPYC, Intel Xeon).", "single points in HSE06, DD-PBE0, HISS, with the search for lower states, in our DFT code, 4 runs (174 atoms): 47 to 88 s each on one H100.", "HSE06 relaxation and single point, in our DFT code, 4 runs (174 atoms): 21 to 50 s each on one H100.", "r²SCAN force constants by finite differences, in our DFT code, 3 runs (174 atoms): 215 to 472 s each on 8 vCPUs (AMD EPYC).", "the molecule N₂ in each method, with its modes, in our DFT code (2 atoms): 167 s on 8 vCPUs (AMD EPYC).", "the molecule O₂ in each method, in our DFT code (2 atoms): 76 s on one H200.", "rough r²SCAN relaxations of a search, in our DFT code (174 atoms): 41 s on 8 vCPUs (AMD EPYC).", "single points in r²SCAN, HSE06, DD-PBE0, HISS, with the search for lower states, in our DFT code (174 atoms): 137 s on one H100.", "single points in HSE06, with the search for lower states, in our DFT code (174 atoms): 40 s on one H100."]}